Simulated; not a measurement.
{"formula": "ZrMn6Ge6", "space_group": "P6/mmm", "property": "relaxed structure and formation energy", "method": {"name": "r²SCAN", "program": "dft", "known_error": "On magnetic metals in our tests, it missed measured formation enthalpies by 0.08 eV per atom and volumes by 2% on average. Its competing phases and elements may have used one too. Put on one zero, their energies agreed within 0.13 meV per atom in nine of ten, but about one magnetic run in fifty ended in another state."}, "notes": ["A learned potential took the relaxation's first steps, and DFT finished it. No distortion of lower symmetry was looked for, except any that an order of spins or orbitals brings, so the crystal may be unstable against one.", "The hull is built from a list of measured and predicted phases of these elements, in the same method. Most of those were relaxed by a learned potential and then loosely by DFT, which in a few left the potential's cell as it was.", "In our tests the cohesive energies of 22 transition metals missed by 0.4 eV per atom on average, and a compound carries its elements' errors in proportion.", "A label such as Ge1 counts that element's sites, in the structure's order.", "The formation energy is relative to ω-Zr (lower in r²SCAN than its usual form), antiferromagnetic δ-Mn (lower in r²SCAN than its usual form) and diamond Ge.", "Our list of phases has no other structure of this formula, so none was compared.", "r²SCAN can give a metal moments that are too large, or that the real one lacks, and can choose the wrong order."], "caution": "Some of these results are doubtful; see the notes after them.", "values": {"formation_energy_eV_per_atom": -0.283, "energy_above_hull_meV_per_atom": 4, "cohesive_energy_eV_per_atom": 4.0, "band_gap_eV": 0.0, "states_at_fermi_level_per_eV_per_atom": 0.27, "unenhanced_sommerfeld_coefficient_mJ_per_K2_per_mol_of_atoms": 0.64, "density_g_per_cm3": 7.74, "volume_Å3_per_atom": 14.14, "magnetic_order": "antiferromagnetic", "kind_of_order_is_decided_in_this_method": true, "net_moment_μB_per_formula_unit": 0.0, "dimensions_of_bonding": 3, "is_polar": false, "nearest_neighbours_Å": {"Mn–Ge": 2.51, "Ge–Ge": 2.62, "Zr–Ge": 2.76}, "neighbours": {"Zr": "8 Ge (2 at 2.76 and 6 at 2.95 Å) and 12 Mn at 3.26 Å", "Mn": "6 Ge (4 at 2.51 and 2 at 2.65 Å), 4 Mn at 2.55 Å and 2 Zr at 3.26 Å [distorted icosahedron]", "Ge1": "6 Mn at 2.51 Å, 3 Ge at 2.95 Å and 3 Zr at 2.95 Å", "Ge2": "6 Mn at 2.51 Å and 3 Ge at 2.95 Å", "Ge3": "1 Ge at 2.62 Å, 6 Mn at 2.65 Å and 1 Zr at 2.76 Å"}, "lowest_mixture_of_other_formulas": [{"formula": "Mn5Ge3", "space_group": "P6_3/mcm", "share_of_atoms": 0.739, "formation_energy_eV_per_atom": -0.193, "structure_is_from": "the Materials Project"}, {"formula": "ZrGe2", "space_group": "Cmcm", "share_of_atoms": 0.231, "formation_energy_eV_per_atom": -0.625, "structure_is_from": "the Materials Project"}, {"formula": "Ge", "share_of_atoms": 0.031}], "energy_above_that_mixture_meV_per_atom": 4}, "measured": ["Measured at an unlisted temperature: a = 5.142 Å and c = 8.104 Å (Mazet et al., Solid State Communications 110, 407, 1999; COD 1521308). The relaxed volume is 0.9% smaller. In the measured cell, the relaxed fractional coordinates put every atom within 0.02 Å of its measured place.", "Measured: volume 14.27 Å³/atom (diffraction)."], "structure": {"cell": {"a": 5.104, "c": 8.147}, "sites": [["Zr", "1a", 0, 0, 0], ["Mn", "6i", 0.5, 0, 0.2499], ["Ge", "2c", "1/3", "2/3", 0], ["Ge", "2d", "1/3", "2/3", 0.5], ["Ge", "2e", 0, 0, 0.3393]], "relaxed_in": "r²SCAN", "before_relaxation": {"source": "a measured one from the Crystallography Open Database", "space_group": "P6/mmm", "cell": {"a": 5.142, "c": 8.104}, "sites": [["Zr", "1a", 0, 0, 0], ["Mn", "6i", 0.5, 0, 0.248], ["Ge", "2c", "1/3", "2/3", 0], ["Ge", "2d", "1/3", "2/3", 0.5], ["Ge", "2e", 0, 0, 0.337]]}}, "notes_on_the_results": {"notes": ["The states at the Fermi level are averaged over about 0.1 eV. Its bands overlap so little that this average may be what gives it most of them, so they and the Sommerfeld coefficient are only rough.", "The relaxed crystal is itself among the listed phases, one from the Materials Project, and the Materials Project or the COD lists a sample in its space group.", "It has no gap, as the valence and conduction bands overlap, by at least 0.20 eV."]}, "run_times": {"relaxation_and_ground_state": ["r²SCAN single point, 6 runs (13 atoms): from 11 s (75 k-points, spin-polarised) to 31 s (320 k-points, spin-polarised, light settings) on 4 vCPUs (AMD EPYC), summing to 1.9 min.", "r²SCAN single point, 18 runs (spin-polarised): from 10 s (13 atoms, 8×8×8 k-mesh, light settings) to 1.7 min (26 atoms, 256 k-points, light settings) on 16 vCPUs, summing to 7.2 min.", "r²SCAN relaxation, 4 runs (spin-polarised): from 12 s (13 atoms, 320 k-points, 6 steps) to 64 s (13 atoms, 320 k-points, 7 steps) on 16 vCPUs, summing to 2.0 min.", "r²SCAN single point, 2 runs (13 atoms, spin-polarised, light settings): 43 s (320 k-points) and 60 s (384 k-points) on 4 vCPUs (AMD EPYC).", "r²SCAN single point with band energies, 4 runs (26 atoms, 300 k-points, spin-polarised): from 22 s (bands at 21 k-points) to 91 s (bands at 197 k-points) on 16 vCPUs (AMD EPYC), summing to 3.3 min.", "Together these used 3.6 vCPU-hours."]}}